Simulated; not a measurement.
{"formula": "Y5Fe2Te2", "space_group": "Cmcm", "property": "surface energy and work function", "of": {"face": "(0 1 0)", "termination": "2 Y, with Fe at 0.89 Å beneath it as cut"}, "method": {"name": "r²SCAN+rVV10 on a slab", "program": "dft", "known_error": "In our r²SCAN tests on four faces of Fe and Ni, work functions were 0.25 to 1.0 eV too low, and Fe's mean surface energy matched measurement; other magnets' are untested."}, "notes": ["The slab was started in the crystal's magnetic order, and no other was tried at the face.", "The surface stress is rough: in our test on one face of a metal, it went from 0.8 to 1.9 N/m with the mesh and the thickness.", "The moments are sizes, for each element's outermost atoms, however deep those lie. Each is within a sphere whose radius is about 0.4 of its atom's shortest bond, so a change in that bond at the face changes the value by that alone.", "The cut breaks 13.3 Y–Te (3.30 Å), 13.3 Y–Y (3.53 Å) and 3.3 Y–Fe (3.04 Å) bonds per nm², for the two new faces together.", "The slab is bare and stoichiometric. A learned potential (PET-OMat) chose its cut and starting positions, from which r²SCAN+rVV10 relaxed it. A reconstruction may have been missed, and no other thickness was tried.", "The values leave out spin–orbit coupling.", "The remaining notes are on the crystal's structure and ground state.", "r²SCAN+rVV10 can give a metal moments that are too large, or that the real one lacks, and can choose the wrong order."], "structure": {"cell": {"a": 3.993, "b": 15.124, "c": 15.11}, "sites": [["Y", "4c", 0, 0.1065, 0.25], ["Y", "8f", 0, 0.2447, 0.6259], ["Y", "8f", 0, 0.4644, 0.1199], ["Fe", "4c", 0, 0.3248, 0.25], ["Fe", "4c", 0, 0.9056, 0.25], ["Te", "8f", 0, 0.1178, 0.0386]], "relaxed_in": "r²SCAN+rVV10", "starting_structure": "a measured one from the Crystallography Open Database", "slab": {"atoms": 36, "thickness_A": 15.1, "surface_cell": {"a": 3.99, "b": 15.11, "gamma": 90.0}}}, "values": {"surface_energy_J_per_m2": 0.95, "work_function_eV": 2.78, "tensile_surface_stress_averaged_over_directions_N_per_m": 0.9, "outer_atoms_move_out_from_slab_middle_A": {"Y": -0.25}, "moment_within_spheres_of_topmost_atoms_μB": {"Fe": 2.39}, "their_moment_within_spheres_in_the_crystal_μB": {"Fe": 2.35}}, "ground_state": {"method": "r²SCAN+rVV10", "program": "dft", "energy_above_hull_meV_per_atom": 22, "magnetic_order": "antiferromagnetic"}, "run_times": {"this_property": ["The learned potential PET-OMat, first guess at the structure, which DFT may not use (36 atoms): 10 s on 4 vCPUs (AMD EPYC).", "The learned potential PET-OMat, screening and relaxations of candidate slabs, 3 runs (at most 96 atoms): from 53 s (1 face) to 84 s (4 faces) on 16 vCPUs (AMD EPYC), summing to 3.2 min.", "r²SCAN+rVV10 relaxation in a fixed cell, 3 runs (spin-polarised, cell with vacuum): from 1.7 min (36 atoms, 30 k-points, 6 steps) to 13 min (72 atoms, 20 k-points, 8 steps) on 16 vCPUs (AMD EPYC), summing to 17 min.", "r²SCAN+rVV10 single point, 6 runs (spin-polarised): from 2.0 min (36 atoms, 56 k-points, cell with vacuum) to 6.8 min (72 atoms, 28 k-points, cell with vacuum) on 16 vCPUs (AMD EPYC), summing to 21 min.", "Together these used 11 vCPU-hours.", "These runs were for 3 cuts of its faces together."]}}